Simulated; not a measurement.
{"formula": "Cr2N", "space_group": "P-31m", "property": "the formation energy and the cohesive energy", "method": {"name": "the RPA on formation and cohesion, starting from the crystal as relaxed in r²SCAN", "program": "VASP 6.6.1", "as_run": ["VASP calculated the energy by the RPA, with exact exchange, on r²SCAN's orbitals, for the structure that r²SCAN relaxed, and moved no atom."], "by_quantity": ["formation energy, cohesive energy: RPA"], "in_general": "Exact exchange plus correlation in the random-phase approximation (RPA), on r²SCAN's orbitals, for the relaxed crystal, its elements and most free atoms, without vibrations. It takes metals and magnets. In our tests it missed 41 measured formation enthalpies by 0.05 eV per atom on average, and r²SCAN by 0.07. Twelve light insulators' cohesive energies were 0.1 to 0.4 eV per atom below the measurements in Goldzak et al. (2022). VASP gives the exchange and correlation energies. In a second check, our DFT code repeats them for the crystal and most elements, but no free atom. Our own scripts combine and extrapolate runs with several cutoffs, k-meshes, boxes and frozen cores.", "caveats": ["In our two tests on magnetic alloys the RPA was no surer than r²SCAN: both came within 0.02 eV per atom of CoPt's measured formation enthalpy, and bound FePt about 0.1 too strongly.", "The error is judged from the changes with the k-mesh and from tests against a second program. The cohesive energy's error also has an allowance for the free atoms, which is largest, and partly a guess, for an open d shell. Both errors leave out the RPA's own error.", "The RPA's orbitals, r²SCAN's and not PBEsol's, were chosen here partly because they matched measured energies and volumes slightly better, in tests that may have included this crystal."]}, "notes": ["VASP calculated the energy by the RPA, with exact exchange, on r²SCAN's orbitals, for the structure that r²SCAN relaxed, and moved no atom.", "In our two tests on magnetic alloys the RPA was no surer than r²SCAN: both came within 0.02 eV per atom of CoPt's measured formation enthalpy, and bound FePt about 0.1 too strongly.", "Each code has its own such shift, which cancels in a formation energy as far as the atoms keep their elements' moments.", "The error is judged from the changes with the k-mesh and from tests against a second program. The cohesive energy's error also has an allowance for the free atoms, which is largest, and partly a guess, for an open d shell. Both errors leave out the RPA's own error. The calculations went as far as 30 k-points for Cr₂N, with reduced cutoffs on the finest mesh."], "caution": "Some of these results are doubtful; see the notes after them.", "values": {"formation_energy_by_the_RPA_in_eV_per_atom": -0.37, "cohesive_energy_by_the_RPA_in_eV_per_atom": 4.38}, "structure": {"cell": {"a": 4.852, "c": 4.534}, "sites": [["Cr", "6k", 0.3353, 0, 0.2454], ["N", "1a", 0, 0, 0], ["N", "2d", "1/3", "2/3", 0.5]], "relaxed_in": "r²SCAN", "starting_structure": "a measured one from the Crystallography Open Database"}, "notes_on_the_results": {"notes": ["Formation energy by the RPA: −0.37 ± 0.06 eV per atom, from antiferromagnetic bcc Cr (space group Im-3m) and N₂ molecules, whose energies were found beforehand. r²SCAN makes the moments of metallic Cr too large, so the magnetic part of its energy is the RPA's on PBEsol's orbitals, which in VASP lowers the metal's energy by 0.10 eV for each Cr atom. Solid Cr is as PBE relaxed it.", "r²SCAN itself gives a formation energy of −0.437 eV per atom. In our tests on six d metals' nitrides with a sound measurement, the RPA came within 0.03 eV per atom for TiN and Mo₂N and bound the others 0.05 to 0.20 too weakly, and r²SCAN missed by 0.01 to 0.19, on either side. In a wider test, of 13, the RPA on r²SCAN's orbitals missed by up to 0.39, and r²SCAN by up to 0.26.", "Cohesive energy by the RPA: 4.38 ± 0.09 eV per atom, from free atoms, without zero-point motion. For comparison, it gives 3.62 for antiferromagnetic bcc Cr and 4.77 for N₂ molecules, in eV per atom.", "r²SCAN itself gives a cohesive energy of 4.36 eV per atom. On the same structure as the RPA, exact exchange alone gives −2.5 eV per atom, so that without correlation the crystal wouldn't be bound.", "Cr₂N was run with spin, in the magnetic order that it was relaxed in, and r²SCAN's orbitals give it up to 2.2 μB on an atom.", "The energy of Cr₂N is lowered by an estimated 0.07 eV per atom, in step with its pure elements' when their magnetism is taken from PBEsol's orbitals, which give truer moments."], "on_the_method": {"caveats": ["In our tests on six d metals' nitrides with a sound measurement, the RPA came within 0.03 eV per atom for TiN and Mo₂N and bound the others 0.05 to 0.20 too weakly, and r²SCAN missed by 0.01 to 0.19, on either side. In a wider test, of 13, the RPA on r²SCAN's orbitals missed by up to 0.39, and r²SCAN by up to 0.26."], "uncertainty_of_the_calculation": {"formation energy": "0.06 eV per atom", "cohesive energy": "0.09 eV per atom"}}}, "run_times": {"this_calculation": ["Choice of k-meshes: 1 s on 4 vCPUs (Intel Xeon).", "VASP, r²SCAN ground state, 2 runs (18 atoms, spin-polarised): 61 s (4 k-points) and 2.4 h (1,296 k-points) on 16 vCPUs (AMD EPYC).", "VASP, RPA@r²SCAN total energy with its ground state (18 atoms, 4 k-points, 540 eV cutoff, all bands, 360 eV response cutoff, spin-polarised): 5.0 h on 32 vCPUs (Intel Xeon).", "VASP, RPA@r²SCAN total energy at reduced cutoffs with its ground state, 3 runs (18 atoms, 400 eV cutoff, bands to 220 eV, 150 eV response cutoff, spin-polarised): from 12 min (4 k-points) to 5.2 h (30 k-points) on 32 vCPUs, summing to 6.7 h.", "Together these used 414 vCPU-hours."]}}